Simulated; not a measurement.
{"formula": "Co2RhIr2", "space_group": "P-3m1", "property": "plasma frequency and Fermi velocity", "method": {"name": "r²SCAN", "program": "The DFT code and BoltzTraP2 26.3.1", "known_error": "In our tests on 28 metals, its plasma frequencies missed the measured ones by 13% in the median and were mostly too high, most of all in the magnets Fe and FeSn, at 1.7 and 2.6 times the measured."}, "notes": ["BoltzTraP2 interpolated the bands from 954 irreducible k-points. The sums over the Fermi surface are at 300 K, without spin–orbit coupling. The plasma frequency is Drude's, unscreened. All electrons are taken to have one mean free path λ, which isn't calculated. Correlations that make electrons heavier are left out.", "These are the figures of the magnetic order that is given, and can change much with that order.", "The remaining notes are on the crystal's structure and ground state.", "r²SCAN puts the magnetic metals Cr, Fe and Co too low in energy beside many of their compounds, so one that has been made can seem unstable, most of all where that element is among its competing phases.", "r²SCAN can give a metal moments that are too large, or that the real one lacks, and can choose the wrong order."], "caution": "The crystal's structure or ground state is in some doubt; see the notes after the results.", "values": {"plasma_frequency_eV": 6.58, "rms_fermi_velocity_1e5_m_per_s": 4.65, "resistivity_times_mean_free_path_1e-16_ohm_m2": 6.02, "lowest_plasma_frequency_eV": 4.81, "highest_plasma_frequency_eV": 7.31, "resistivity_times_mean_free_path_along_best_axis_1e-16_ohm_m2": 5.11, "resistivity_times_mean_free_path_along_worst_axis_1e-16_ohm_m2": 9.34, "spin_polarisation_of_current_percent": 11}, "structure": {"cell": {"a": 2.662, "c": 10.546}, "sites": [["Co", "2d", "1/3", "2/3", 0.4109], ["Rh", "1a", 0, 0, 0], ["Ir", "2d", "1/3", "2/3", 0.7872]], "relaxed_in": "r²SCAN", "starting_structure": "a calculated one from the Alexandria database"}, "ground_state": {"method": "r²SCAN", "program": "dft", "energy_above_hull_meV_per_atom": 45, "magnetic_order": "ferromagnetic", "kind_of_order_is_decided_in_this_method": false}, "notes_on_the_results": {"notes": ["The plasma frequency is 7.31 eV in the ab plane and 4.81 along c, with a root mean square of 6.58.", "The resistivity times λ is 5.11 × 10⁻¹⁶ Ω m² in the ab plane and 9.34 along c, with a harmonic mean of 6.02.", "The mean plasma frequency is 4.89 eV for the majority spin and 4.40 eV for the minority spin, which add in squares. In these sums the two spins have 0.52 and 0.48 states per eV and atom, with root-mean-square velocities of 4.80 and 4.49 × 10⁵ m/s. With one relaxation time, the current's spin polarisation is 11%, in favour of the majority spin.", "The remaining notes are on the crystal's structure and ground state.", "The magnetic order is undecided, since the lowest states are too close to rank with confidence."]}, "run_times": {"this_property": ["r²SCAN single point with band energies, 6 runs (5 atoms, 1,800 k-points, spin-polarised): from 10 s (bands at 147 k-points) to 19 s (bands at 477 k-points) on 16 vCPUs (AMD EPYC), summing to 90 s.", "BoltzTraP2, band interpolation and Boltzmann transport, 3 runs (5 atoms, 18 bands): from 30 s (147 irreducible k-points) to 54 s (382 irreducible k-points) on 4 vCPUs (AMD EPYC), summing to 1.9 min.", "Together these used 32 vCPU-minutes."]}}